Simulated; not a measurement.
{"series": "Loss of a proton from Cu(II) with n × pyrazole, at a net charge of +2", "what_changes": "the number of ligands, n", "about": "These values are gathered from the members' own records, and the series may have further members that aren't given here. A pair of members is compared in the methods that have both. The methods disagree on it if two put it in opposite orders, each by more than any stated margin, and it's otherwise too close to tell if one is within that margin. Signs are counted likewise. A percentage is null where the mean size is within the margin. Agreement between methods doesn't show that they're right.", "quantities": [{"quantity": "pKa, with 12 outer waters", "methods_and_checks": ["Single points in def2-TZVPD and SMD water, with any CCSD(T) in a local approximation (DLPNO) and near its basis limit, on B3LYP-D4's structures and vibrations of the lowest forms that a learned potential proposed, at 25 °C. Any CCSD(T) has ωB97M-V's outer waters. All methods share their arrangements, which scatter by about 6 kJ/mol a solute, so small differences between members may be chance. Against 183 pKa values of complexes and oxoacids that were measured, or follow from measured constants, ωB97M-V's values with 12 outer waters were 1.6 powers of ten off on average (26% of their mean size), with a mean error of −0.3. The other methods' average misses were: PBE0-D3(BJ) 2.2, r²SCAN-D4 2.6, CCSD(T) 2.1 (on 81). Between like-charged cases that differ only in the ion or the ligand, the 1548 changes were off by 55% of their measured mean size, and 90% of the 1221 of a power of ten or more had the right sign. Within one oxidation state, the 563 changes were off by 80% of their measured mean size, and 85% of the 362 of a power of ten or more had the right sign. The check of ωB97M-V, whose marks were 2 powers of ten, 50% and 85%, was missed. "], "members": [{"member": "n = 1", "note": "[Cu(C₃H₄N₂)(H₂O)₅]²⁺ ⇌ [Cu(C₃H₄N₂)(OH)(H₂O)₃]⁺ + H₂O + H⁺.", "ωB97M-V": 5.2, "PBE0-D3(BJ)": 3.2, "r²SCAN-D4": 2.5}, {"member": "n = 2", "note": "[Cu(C₃H₄N₂)₂(H₂O)₄]²⁺ ⇌ [Cu(C₃H₄N₂)₂(OH)(H₂O)₂]⁺ + H₂O + H⁺.", "ωB97M-V": 7.4, "PBE0-D3(BJ)": 4.7, "r²SCAN-D4": 3.2}], "agreement": {"margin": 0.5, "all methods": {"on_each_member's_sign": {"agree": 2, "disagree": 0}, "on_each_pair's_order": {"agree": 1, "disagree": 0}}, "PBE0-D3(BJ) against ωB97M-V": {"on_each_member's_sign": {"agree": 2, "disagree": 0}, "on_each_pair's_order": {"agree": 1, "disagree": 0}, "mean_difference": -2.35, "mean_absolute_difference_as_percent_of_the_mean_size": 37.3, "mean_absolute_difference_in_changes_between_members_as_percent_of_their_mean_size": 31.8}, "r²SCAN-D4 against ωB97M-V": {"on_each_member's_sign": {"agree": 2, "disagree": 0}, "on_each_pair's_order": {"agree": 1, "disagree": 0}, "mean_difference": -3.45, "mean_absolute_difference_as_percent_of_the_mean_size": 54.8, "mean_absolute_difference_in_changes_between_members_as_percent_of_their_mean_size": 68.2}}}, {"quantity": "pKa, with no outer waters", "methods_and_checks": ["Single points in def2-TZVPD and SMD water, with any CCSD(T) in a local approximation (DLPNO) and near its basis limit, on B3LYP-D4's structures and vibrations of the lowest forms that a learned potential proposed, at 25 °C. Each species' form was chosen by ωB97M-V, allowing for outer waters, and so needn't be its lowest without them, or in another method. Against 184 pKa values of complexes and oxoacids that were measured, or follow from measured constants, ωB97M-V's values with no outer waters were 3.7 powers of ten off on average (61% of their mean size), with a mean error of −1.6. The other methods' average misses were: PBE0-D3(BJ) 3.7, r²SCAN-D4 3.6, LC-ωPBE-D3(BJ) 3.8, CCSD(T) 4.3 (on 98). Between like-charged cases that differ only in the ion or the ligand, the 1583 changes were off by 91% of their measured mean size, and 87% of the 1256 of a power of ten or more had the right sign. Within one oxidation state, the 564 changes were off by 118% of their measured mean size, and 85% of the 363 of a power of ten or more had the right sign. The check of ωB97M-V, whose marks were 2 powers of ten, 50% and 85%, was missed. "], "members": [{"member": "n = 1", "note": "[Cu(C₃H₄N₂)(H₂O)₅]²⁺ ⇌ [Cu(C₃H₄N₂)(OH)(H₂O)₃]⁺ + H₂O + H⁺.", "ωB97M-V": 4.1, "PBE0-D3(BJ)": 6.2, "r²SCAN-D4": 4.2, "LC-ωPBE-D3(BJ)": 5.7}, {"member": "n = 2", "note": "[Cu(C₃H₄N₂)₂(H₂O)₄]²⁺ ⇌ [Cu(C₃H₄N₂)₂(OH)(H₂O)₂]⁺ + H₂O + H⁺.", "ωB97M-V": 4.1, "PBE0-D3(BJ)": 6.2, "r²SCAN-D4": 4.3, "LC-ωPBE-D3(BJ)": 5.9}], "agreement": {"margin": 0.5, "all methods": {"on_each_member's_sign": {"agree": 2, "disagree": 0}, "on_each_pair's_order": {"agree": 0, "disagree": 0, "too_close_to_tell": 1}}, "PBE0-D3(BJ) against ωB97M-V": {"on_each_member's_sign": {"agree": 2, "disagree": 0}, "on_each_pair's_order": {"agree": 0, "disagree": 0, "too_close_to_tell": 1}, "mean_difference": 2.1, "mean_absolute_difference_as_percent_of_the_mean_size": 51.2, "mean_absolute_difference_in_changes_between_members_as_percent_of_their_mean_size": null}, "r²SCAN-D4 against ωB97M-V": {"on_each_member's_sign": {"agree": 2, "disagree": 0}, "on_each_pair's_order": {"agree": 0, "disagree": 0, "too_close_to_tell": 1}, "mean_difference": 0.15, "mean_absolute_difference_as_percent_of_the_mean_size": 3.7, "mean_absolute_difference_in_changes_between_members_as_percent_of_their_mean_size": null}, "LC-ωPBE-D3(BJ) against ωB97M-V": {"on_each_member's_sign": {"agree": 2, "disagree": 0}, "on_each_pair's_order": {"agree": 0, "disagree": 0, "too_close_to_tell": 1}, "mean_difference": 1.7, "mean_absolute_difference_as_percent_of_the_mean_size": 41.5, "mean_absolute_difference_in_changes_between_members_as_percent_of_their_mean_size": null}}}]}